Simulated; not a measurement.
{"film": "amorphous In–Ga–Zn oxide (In:Ga:Zn = 5:1:6)", "defect": "an oxygen vacancy", "method": "Plane-wave PAW DFT in VASP 6.6.1, with the potentials In_d, Ga_d_GW, Zn, O and H, at 450 eV, in a periodic amorphous cell of about 72 metal atoms, made self-consistent at the one k-point (¼, ¼, ¼). Each run begins with a rough one in PBEsol, which in a charged cell gives a BRMIX warning, as it starts from neutral atoms. Every run is a single point at a structure that r²SCAN relaxed in our DFT code, in a cell that a learned potential had quenched. A defect's structure is a minimum from a search about one site. It needn't be the lowest there, nor its charge the stable one. The cell has one defect for about 100 O, and a uniform background cancels any charge. Its O are matched to the perfect film's by the least movement, which also names any vacant site, and a distance from the defect is from the nearest of that site and its H. The O K edge is the absorption of X-rays by one O's 1s electron, in the dipole approximation, as the mean of three polarisations. The cell is made self-consistent, without spin, with a whole 1s electron or half of one taken from that O and from the cell, in the meta-GGA r²SCAN or LAK. With that density held, the empty levels are found at four special k-points. A line's energy is its level, plus the cost in total energy of the whole hole in the same functional, plus one constant for each method, which puts crystalline ZnO's highest peak at 537.6 eV, the median of seven published spectra, which span 1.1 eV. Lines are Gaussians, 1 eV wide at half height, and there are no vibrations or excitations of a second electron. Everything is for 528 to 548 eV. The edge is where the cross-section first reaches 0.25 Mb, the mean energy is weighted by it, and a peak is a maximum that stands out by 3% of the highest. An initial-state shift is the depth of r²SCAN's 1s level with no hole, less the mean in the perfect cell. For that, the levels of the half of the atoms that lie furthest from the defect are aligned with the perfect cell's. The O is the hydroxyl's, or at a vacancy the one within 4 Å whose level the vacancy changes most, up or down. It's compared with the O at the same site of the perfect film. A film's spectrum would be the mean over all its O. In, Ga and Zn count as bonded to O within 2.65, 2.35 and 2.5 Å, and to H within 2.45, 2.2 and 2.25, and H to O within 1.3.", "film's_making": "The film is modelled by 7 cubic, periodic and stoichiometric cells of 162 atoms, with no surface and no hydrogen of their own. A learned potential cooled each from a melt, at 10 K/ps from 1,900 to 700 K, at no pressure. 1 more of this film's cells was dropped for beginning to crystallise. r²SCAN relaxed the cells to zero pressure, though a cube keeps a shear stress of about 1 GPa, and aged them: it put a vacancy (neutral, and +2) or a proton at each O, or a hydride beside each metal atom, relaxed, undid that and relaxed again, and kept any form that was over 0.04 eV lower with no O–O or metal–metal bond. A wider search can still find lower ones. A sputtered or ALD film isn't made so, and its structure may differ.", "known_errors": "At three sites in r²SCAN with a whole hole, a 3×3×3 mesh in place of the four k-points changed the cross-section by 1% on average, and moved the edge and peaks by at most 0.1 eV, though a faint peak can come or go. No larger cell was tried, and no second code has repeated a spectrum.", "lab_check": "Six measured peaks of crystalline β-Ga₂O₃, In₂O₃ and Mg(OH)₂ were compared with our nearest ones. On the scale that we had fixed beforehand, from the highest peaks of ZnO and MgO, r²SCAN's with a whole hole were 1.0 eV off on average, or 30% of the peaks' spacing, which misses our bar of 15%. That matched different peaks of MgO, so after seeing the spectra we set the scale here on ZnO alone. On it the miss is 0.5 eV (15%) with a whole hole in either functional, which is no fresh test. Half a hole does as well on the oxides, but gives no separate first peak in the hydroxide. The heights weren't checked, and we found no measured spectrum of a film like these or of a defect.", "series": "O K edges: oxygen vacancies in amorphous In–Ga–Zn oxide (In:Ga:Zn = 5:1:6)", "cell": {"name": "cell 7, site 121", "atoms_with_no_defect": "In30 Ga6 Zn36 O90", "side_Å": 12.73, "film's_density_g/cm³": 6.14}, "charge": "0", "metals_about_the_vacant_site_in_the_perfect_film": "In2Ga", "atoms_within_4_Å_of_the_defect_or_described_below,_by_their_numbers_in_this_cell,_xyz_in_Å": "the vacant site: 0.00 0.00 0.00; In 9: 0.25 0.66 1.40; Ga 32: 0.95 0.00 -1.39; O 113: -0.44 -1.54 -1.43; In 1: -2.21 -0.68 -0.54; O 119: 0.68 1.75 -1.92; O 83: 2.11 -0.31 1.80; O 75: -2.68 1.15 0.33; O 135: 2.87 0.01 -0.87; O 156: -2.15 -1.71 1.33; O 120: 0.05 2.78 1.34; Zn 63: 2.90 -1.49 0.49; O 79: -0.11 -0.16 3.43; O 82: 1.31 -0.63 -3.15; In 17: 0.27 -3.50 -0.82; O 136: 2.28 -2.75 -0.99; Zn 64: -1.79 -0.97 3.10; Zn 43: 3.46 1.45 0.29", "about_this_form": ["In r²SCAN this form's highest filled level lies over the conduction edge or within 0.3 eV of it, so in a larger cell the band may take its electrons.", "The perfect film here is a lower form of the cell, to which the search for this defect led."], "O": "atom 113", "is": "the most changed O within 4 Å", "neighbours_(and_how_many_O_each_metal_has)": "Ga at 2.07 Å (4 O), In at 2.16 Å (4 O), In at 2.18 Å (5 O), Zn at 2.18 Å (5 O)", "from_the_defect_Å": 2.15, "in_the_perfect_film": "Zn at 1.96 Å (5 O), In at 2.09 Å (5 O), In at 2.14 Å (5 O), In at 2.40 Å (6 O)", "moved_from_there_Å": 0.77, "initial-state_shift_in_r²SCAN_eV": 0.72, "of_which_the_change_from_the_perfect_film_eV": 0.74, "absorption_in_the_perfect_film": {"cross-section_in_Mb_at_every_0.5_eV_from_528_eV": {"r²SCAN, whole hole": "0.00 0.00 0.00 0.00 0.01 0.04 0.14 0.35 0.63 0.76 0.77 0.71 0.66 0.66 0.64 0.59 0.56 0.57 0.66 0.74 0.76 0.75 0.63 0.55 0.60 0.63 0.61 0.55 0.51 0.47 0.43 0.43 0.45 0.42 0.37 0.33 0.33 0.34 0.36 0.32 0.29", "r²SCAN, half a hole": "0.00 0.00 0.00 0.01 0.03 0.10 0.23 0.46 0.65 0.81 0.86 0.72 0.66 0.74 0.76 0.68 0.60 0.64 0.77 0.84 0.91 0.85 0.71 0.71 0.76 0.79 0.74 0.67 0.61 0.54 0.54 0.57 0.54 0.49 0.44 0.40 0.40 0.43 0.40 0.36 0.34", "LAK, whole hole": "0.00 0.00 0.00 0.00 0.02 0.06 0.18 0.40 0.65 0.72 0.71 0.67 0.64 0.63 0.61 0.55 0.54 0.57 0.65 0.72 0.75 0.73 0.62 0.53 0.58 0.60 0.58 0.53 0.49 0.45 0.41 0.42 0.44 0.42 0.37 0.33 0.32 0.34 0.35 0.32 0.29"}, "peaks_in_eV_(and_Mb)": {"r²SCAN, whole hole": "532.9 (0.78), 538.1 (0.76), 540.5 (0.63), 543.9 (0.45), 546.9 (0.36)", "r²SCAN, half a hole": "532.8 (0.87), 534.8 (0.77), 538.1 (0.92), 540.4 (0.79), 543.5 (0.57), 546.5 (0.43)", "LAK, whole hole": "532.6 (0.72), 538.1 (0.75), 540.5 (0.60), 543.9 (0.44), 546.9 (0.35)"}, "edge_eV": {"r²SCAN, whole hole": 531.29, "r²SCAN, half a hole": 531.05, "LAK, whole hole": 531.19}, "mean_energy_eV": {"r²SCAN, whole hole": 538.59, "r²SCAN, half a hole": 538.7, "LAK, whole hole": 538.57}}, "absorption_with_the_defect": {"cross-section_in_Mb_at_every_0.5_eV_from_528_eV": {"r²SCAN, whole hole": "0.00 0.00 0.00 0.00 0.01 0.06 0.20 0.44 0.78 1.03 0.96 0.85 0.77 0.74 0.71 0.65 0.62 0.61 0.62 0.63 0.58 0.49 0.45 0.43 0.44 0.47 0.49 0.52 0.49 0.43 0.41 0.41 0.39 0.38 0.36 0.35 0.39 0.40 0.36 0.32 0.33", "r²SCAN, half a hole": "0.00 0.00 0.00 0.01 0.05 0.17 0.32 0.57 0.93 1.06 1.04 0.93 0.89 0.94 0.89 0.81 0.75 0.73 0.78 0.78 0.68 0.60 0.55 0.54 0.56 0.58 0.64 0.61 0.52 0.50 0.50 0.49 0.48 0.42 0.39 0.43 0.46 0.42 0.38 0.38 0.39", "LAK, whole hole": "0.00 0.00 0.00 0.00 0.01 0.08 0.25 0.49 0.82 0.97 0.88 0.80 0.75 0.72 0.68 0.61 0.59 0.59 0.61 0.62 0.56 0.47 0.43 0.42 0.43 0.45 0.46 0.49 0.47 0.42 0.40 0.40 0.38 0.37 0.35 0.34 0.38 0.39 0.35 0.32 0.33"}, "peaks_in_eV_(and_Mb)": {"r²SCAN, whole hole": "532.6 (1.03), 541.5 (0.52), 546.3 (0.40)", "r²SCAN, half a hole": "532.6 (1.06), 534.5 (0.95), 537.2 (0.79), 541.1 (0.64), 545.9 (0.46)", "LAK, whole hole": "532.4 (0.97), 537.3 (0.62), 541.6 (0.49), 546.3 (0.39)"}, "edge_eV": {"r²SCAN, whole hole": 531.11, "r²SCAN, half a hole": 530.79, "LAK, whole hole": 531.0}, "mean_energy_eV": {"r²SCAN, whole hole": 538.17, "r²SCAN, half a hole": 538.1, "LAK, whole hole": 538.13}}, "change_from_the_perfect_film_eV": {"edge": {"r²SCAN, whole hole": -0.18, "r²SCAN, half a hole": -0.26, "LAK, whole hole": -0.2}, "mean energy": {"r²SCAN, whole hole": -0.42, "r²SCAN, half a hole": -0.6, "LAK, whole hole": -0.43}}, "run_times": ["r²SCAN ground state, with core levels and field gradients, in VASP, 2 runs (161 to 162 atoms): 481 to 762 s each on 16 vCPUs (AMD EPYC, Intel Xeon).", "r²SCAN single point with a core hole, and its absorption at that density, in VASP, 2 runs (161 to 162 atoms): 1,821 to 2,194 s each on 16 vCPUs (AMD EPYC, Intel Xeon).", "r²SCAN single point with half a core hole, and its absorption at that density, in VASP, 2 runs (161 to 162 atoms): 1,630 to 2,015 s each on 16 vCPUs (AMD EPYC).", "LAK single point with a core hole, and its absorption at that density, in VASP, 2 runs (161 to 162 atoms): 2,946 to 3,908 s each on 16 vCPUs (AMD EPYC).", "LAK ground state, with core levels and field gradients, in VASP, 2 runs (161 to 162 atoms): 870 to 1,286 s each on 16 vCPUs (AMD EPYC)."]}